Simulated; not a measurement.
{"series": "The ions of MoOₙMe, in the gas", "what_changes": "the number of O ligands, n", "about": "These values are gathered from the members' own records, and the series may have further members that aren't given here. A pair of members is compared in the methods that have both. The methods disagree on it if two put it in opposite orders, each by more than any stated margin, and it's otherwise too close to tell if one is within that margin. Signs are counted likewise. A percentage is null where the mean size is within the margin. Agreement between methods doesn't show that they're right.", "quantities": [{"quantity": "the vertical ionisation energy, in eV", "methods_and_checks": ["Single points in PySCF, in a triple-zeta basis with diffuse functions (quadruple zeta for CCSD(T)), on ωB97X-D3(BJ) structures, with a shared spin–orbit shift and, unless the value is vertical, zero-point energy. A member may never have been made. The check that follows covers only the members that are marked as within it. On 24 measured vertical ionisation energies of transition metals' compounds (d⁰ and d¹⁰ halides and oxides, metallocenes and two carbonyls), ωB97M-V is off by a mean of 0.22 eV (2.3%), which passes the limit of 5% that was set beforehand, as do its trends."], "members": [{"member": "MoMe", "ωB97M-V": 7.18, "PBE0-D3(BJ)": 7.38, "r²SCAN-D4": 7.58, "B2GP-PLYP-D3(BJ)": 7.28, "CCSD(T)": 7.38}, {"member": "Mo(O)Me", "ωB97M-V": 7.69, "PBE0-D3(BJ)": 7.77, "r²SCAN-D4": 7.8, "B2GP-PLYP-D3(BJ)": 7.63, "CCSD(T)": 7.7}, {"member": "MoO2Me", "ωB97M-V": 8.91, "PBE0-D3(BJ)": 8.88, "r²SCAN-D4": 8.74, "B2GP-PLYP-D3(BJ)": 8.5, "CCSD(T)": 8.69}], "agreement": {"margin": 0.05, "all methods": {"on_each_member's_sign": {"agree": 3, "disagree": 0}, "on_each_pair's_order": {"agree": 3, "disagree": 0}}, "PBE0-D3(BJ) against ωB97M-V": {"on_each_member's_sign": {"agree": 3, "disagree": 0}, "on_each_pair's_order": {"agree": 3, "disagree": 0}, "mean_difference": 0.0833, "mean_absolute_difference_as_percent_of_the_mean_size": 1.3, "mean_absolute_difference_in_changes_between_members_as_percent_of_their_mean_size": 13.3}, "r²SCAN-D4 against ωB97M-V": {"on_each_member's_sign": {"agree": 3, "disagree": 0}, "on_each_pair's_order": {"agree": 3, "disagree": 0}, "mean_difference": 0.113, "mean_absolute_difference_as_percent_of_the_mean_size": 2.9, "mean_absolute_difference_in_changes_between_members_as_percent_of_their_mean_size": 32.9}, "B2GP-PLYP-D3(BJ) against ωB97M-V": {"on_each_member's_sign": {"agree": 3, "disagree": 0}, "on_each_pair's_order": {"agree": 3, "disagree": 0}, "mean_difference": -0.123, "mean_absolute_difference_as_percent_of_the_mean_size": 2.4, "mean_absolute_difference_in_changes_between_members_as_percent_of_their_mean_size": 29.5}, "CCSD(T) against ωB97M-V": {"on_each_member's_sign": {"agree": 3, "disagree": 0}, "on_each_pair's_order": {"agree": 3, "disagree": 0}, "mean_difference": -0.00333, "mean_absolute_difference_as_percent_of_the_mean_size": 1.8, "mean_absolute_difference_in_changes_between_members_as_percent_of_their_mean_size": 24.3}}}, {"quantity": "the adiabatic ionisation energy, in eV", "methods_and_checks": ["Single points in PySCF, in a triple-zeta basis with diffuse functions (quadruple zeta for CCSD(T)), on ωB97X-D3(BJ) structures, with a shared spin–orbit shift and, unless the value is vertical, zero-point energy. A member may never have been made. Each ion has the lowest form that any start reached. Other isomers weren't searched for, and may lie lower. The check that follows covers only the members that are marked as within it. On 23 measured adiabatic ionisation energies of transition metals' compounds (small oxides, carbonyls, Cp compounds and three monofluorides), ωB97M-V is off by a mean of 0.22 eV (2.9%), which passes the limit of 5% that was set beforehand, as do its trends."], "members": [{"member": "MoMe", "ωB97M-V": 7.16, "PBE0-D3(BJ)": 7.35, "r²SCAN-D4": 7.55, "B2GP-PLYP-D3(BJ)": 7.25, "CCSD(T)": 7.36}, {"member": "Mo(O)Me", "ωB97M-V": 7.52, "PBE0-D3(BJ)": 7.57, "r²SCAN-D4": 7.59, "B2GP-PLYP-D3(BJ)": 7.43, "CCSD(T)": 7.52}, {"member": "MoO2Me", "ωB97M-V": 8.64, "PBE0-D3(BJ)": 8.59, "r²SCAN-D4": 8.52, "B2GP-PLYP-D3(BJ)": 8.3, "CCSD(T)": 8.47}], "agreement": {"margin": 0.05, "all methods": {"on_each_member's_sign": {"agree": 3, "disagree": 0}, "on_each_pair's_order": {"agree": 2, "disagree": 0, "too_close_to_tell": 1}}, "PBE0-D3(BJ) against ωB97M-V": {"on_each_member's_sign": {"agree": 3, "disagree": 0}, "on_each_pair's_order": {"agree": 3, "disagree": 0}, "mean_difference": 0.0633, "mean_absolute_difference_as_percent_of_the_mean_size": 1.2, "mean_absolute_difference_in_changes_between_members_as_percent_of_their_mean_size": 16.2}, "r²SCAN-D4 against ωB97M-V": {"on_each_member's_sign": {"agree": 3, "disagree": 0}, "on_each_pair's_order": {"agree": 2, "disagree": 0, "too_close_to_tell": 1}, "mean_difference": 0.113, "mean_absolute_difference_as_percent_of_the_mean_size": 2.5, "mean_absolute_difference_in_changes_between_members_as_percent_of_their_mean_size": 34.5}, "B2GP-PLYP-D3(BJ) against ωB97M-V": {"on_each_member's_sign": {"agree": 3, "disagree": 0}, "on_each_pair's_order": {"agree": 3, "disagree": 0}, "mean_difference": -0.113, "mean_absolute_difference_as_percent_of_the_mean_size": 2.2, "mean_absolute_difference_in_changes_between_members_as_percent_of_their_mean_size": 29.1}, "CCSD(T) against ωB97M-V": {"on_each_member's_sign": {"agree": 3, "disagree": 0}, "on_each_pair's_order": {"agree": 3, "disagree": 0}, "mean_difference": 0.01, "mean_absolute_difference_as_percent_of_the_mean_size": 1.6, "mean_absolute_difference_in_changes_between_members_as_percent_of_their_mean_size": 25.0}}}, {"quantity": "the adiabatic electron affinity, in eV", "methods_and_checks": ["Single points in PySCF, in a triple-zeta basis with diffuse functions (quadruple zeta for CCSD(T)), on ωB97X-D3(BJ) structures, with a shared spin–orbit shift and, unless the value is vertical, zero-point energy. A member may never have been made. Each ion has the lowest form that any start reached. Other isomers weren't searched for, and may lie lower. The check that follows covers only the members that are marked as within it. On 36 measured adiabatic electron affinities of transition metals' compounds (mostly oxides and carbonyls, with only two halides), ωB97M-V is off by a mean of 0.20 eV (9.8%), which passes the limit of 12% that was set beforehand, as do its trends."], "members": [{"member": "MoMe", "note": "In the reference determinant of B2GP-PLYP-D3(BJ), MoMe⁻ is a mixture of spins (⟨S²⟩ is 6.60, against 6.00 for a pure quintet), which makes B2GP-PLYP-D3(BJ) less sure.", "ωB97M-V": 0.58, "PBE0-D3(BJ)": 0.36, "r²SCAN-D4": 0.36, "B2GP-PLYP-D3(BJ)": 0.45, "CCSD(T)": 0.63}, {"member": "Mo(O)Me", "note": "The methods disagree on the spin of Mo(O)Me⁻: the quintet is lower in PBE0-D3(BJ) and r²SCAN-D4, by up to 0.16 eV. The relaxed Mo(O)Me⁻ is taken as the triplet in every method. In the reference determinant of B2GP-PLYP-D3(BJ), Mo(O)Me⁻ is a mixture of spins (⟨S²⟩ is 2.21, against 2.00 for a pure triplet), which makes B2GP-PLYP-D3(BJ) less sure.", "ωB97M-V": 1.08, "PBE0-D3(BJ)": 0.88, "r²SCAN-D4": 0.87, "B2GP-PLYP-D3(BJ)": 0.98, "CCSD(T)": 1.14}, {"member": "MoO2Me", "note": "The singlet of MoO2Me⁻ lies too close to its triplet to be sure of its spin.", "ωB97M-V": 1.99, "PBE0-D3(BJ)": 1.88, "r²SCAN-D4": 1.73, "B2GP-PLYP-D3(BJ)": 1.7, "CCSD(T)": 1.88}], "agreement": {"margin": 0.05, "all methods": {"on_each_member's_sign": {"agree": 3, "disagree": 0}, "on_each_pair's_order": {"agree": 3, "disagree": 0}}, "PBE0-D3(BJ) against ωB97M-V": {"on_each_member's_sign": {"agree": 3, "disagree": 0}, "on_each_pair's_order": {"agree": 3, "disagree": 0}, "mean_difference": -0.177, "mean_absolute_difference_as_percent_of_the_mean_size": 14.5, "mean_absolute_difference_in_changes_between_members_as_percent_of_their_mean_size": 7.8}, "r²SCAN-D4 against ωB97M-V": {"on_each_member's_sign": {"agree": 3, "disagree": 0}, "on_each_pair's_order": {"agree": 3, "disagree": 0}, "mean_difference": -0.23, "mean_absolute_difference_as_percent_of_the_mean_size": 18.9, "mean_absolute_difference_in_changes_between_members_as_percent_of_their_mean_size": 3.5}, "B2GP-PLYP-D3(BJ) against ωB97M-V": {"on_each_member's_sign": {"agree": 3, "disagree": 0}, "on_each_pair's_order": {"agree": 3, "disagree": 0}, "mean_difference": -0.173, "mean_absolute_difference_as_percent_of_the_mean_size": 14.2, "mean_absolute_difference_in_changes_between_members_as_percent_of_their_mean_size": 13.5}, "CCSD(T) against ωB97M-V": {"on_each_member's_sign": {"agree": 3, "disagree": 0}, "on_each_pair's_order": {"agree": 3, "disagree": 0}, "mean_difference": 0.0, "mean_absolute_difference_as_percent_of_the_mean_size": 6.0, "mean_absolute_difference_in_changes_between_members_as_percent_of_their_mean_size": 12.1}}}, {"quantity": "the peak of the total cross section for ionisation by electrons, in Å²", "methods_and_checks": ["The binary-encounter-Bethe (BEB) model, on PySCF's Hartree–Fock orbitals with its threshold moved to DFT's ionisation energy, or on G₀W₀'s levels from ωB97X-D3(BJ). Both have core potentials beyond Ne. On 1 measured peak cross section of a transition metal's compound, BEB on Hartree–Fock's levels is off by 0.30 Å² (2.0%), but that is too few to judge."], "members": [{"member": "MoMe", "BEB on Hartree–Fock's levels": 9.44, "BEB on G₀W₀'s levels": 11.0}, {"member": "Mo(O)Me", "BEB on Hartree–Fock's levels": 9.12, "BEB on G₀W₀'s levels": 10.6}, {"member": "MoO2Me", "BEB on Hartree–Fock's levels": 9.5, "BEB on G₀W₀'s levels": 11.2}], "agreement": {"BEB on G₀W₀'s levels against BEB on Hartree–Fock's levels": {"on_each_member's_sign": {"agree": 3, "disagree": 0}, "on_each_pair's_order": {"agree": 3, "disagree": 0}, "mean_difference": 1.58, "mean_absolute_difference_as_percent_of_the_mean_size": 16.9, "mean_absolute_difference_in_changes_between_members_as_percent_of_their_mean_size": 57.9}}}, {"quantity": "the mean static electronic polarisability, in Å³", "methods_and_checks": ["ωB97M-V without its VV10 term, in PySCF, with all electrons in x2c-TZVPPall and diffuse functions. The polarisability is the electronic part alone, from the dipole in small static fields. The check that follows covers only the members that are marked as within it. On 16 measured polarisabilities (of hydrides, halides, three metallocenes and OsO4), ωB97M-V is off by a mean of 0.31 Å³ (3.6%), which passes the limit of 6% that was set beforehand, as do its trends."], "members": [{"member": "MoMe", "ωB97M-V": 12.1}, {"member": "Mo(O)Me", "ωB97M-V": 10.2}, {"member": "MoO2Me", "ωB97M-V": 8.95}]}]}